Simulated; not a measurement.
{"formula": "Cs2RbGa9", "space_group": "I-4m2", "property": "electric field gradients and quadrupole couplings", "method": {"name": "r²SCAN", "program": "dft", "known_error": "In our tests on 74 crystals, 83 quadrupole couplings of various elements lay typically 10% from the measured ones, and within 25% four times in five, though small ones can be far off."}, "notes": ["The gradients are for atoms at rest. Vzz is the tensor's principal value of largest size. A coupling is the size of eQVzz/h, for the isotope's tabulated quadrupole moment Q (Stone, IAEA, INDC(NDS)-0833, 2021). A site's number counts its element's sites in the structure's order."], "caution": "The crystal's structure or ground state is in some doubt; see the notes after the results.", "structure": {"cell": {"a": 6.38, "c": 15.066}, "sites": [["Cs", "4e", 0, 0, 0.1231], ["Rb", "2c", 0, 0.5, 0.25], ["Ga", "2d", 0, 0.5, 0.75], ["Ga", "8i", 0.192, 0, 0.3599], ["Ga", "8i", 0.2914, 0, 0.5256]], "relaxed_in": "r²SCAN", "starting_structure": "a calculated one from the Open Quantum Materials Database"}, "values": {"sites": {"Cs": {"Vzz_1e21_V_per_m2": -7.65, "asymmetry": 0.05, "isotope": "133Cs", "quadrupole_coupling_size_MHz": 0.635, "highest_NQR_line_MHz": 0.136}, "Rb": {"Vzz_1e21_V_per_m2": -3.58, "asymmetry": 0.0, "isotope": "87Rb", "quadrupole_coupling_size_MHz": 11.6, "highest_NQR_line_MHz": 5.78}, "Ga1": {"Vzz_1e21_V_per_m2": -1.24, "asymmetry": 0.0, "Vzz_axis": "along c", "isotope": "69Ga", "quadrupole_coupling_size_MHz": 5.13, "highest_NQR_line_MHz": 2.57}, "Ga2": {"Vzz_1e21_V_per_m2": 9.86, "asymmetry": 0.37, "Vzz_axis": "at right angles to c", "isotope": "69Ga", "quadrupole_coupling_size_MHz": 40.8, "highest_NQR_line_MHz": 20.8}, "Ga3": {"Vzz_1e21_V_per_m2": -4.39, "asymmetry": 0.75, "Vzz_axis": "at 18° to its shortest bond (to Ga)", "isotope": "69Ga", "quadrupole_coupling_size_MHz": 18.2, "highest_NQR_line_MHz": 9.89}}}, "ground_state": {"method": "r²SCAN", "program": "dft", "energy_above_hull_meV_per_atom": 0, "magnetic_order": "none"}, "notes_on_the_results": {"notes": ["By Löwdin's projections, Ga1's p orbital along the axis of Vzz holds 0.73 electrons, and the two across it 0.73 each on average; Ga2's p orbital along the axis of Vzz holds 0.59 electrons, and the two across it 0.75 each on average; Ga3's p orbital along the axis of Vzz holds 0.74 electrons, and the two across it 0.64 each on average. These counts move charge from anions to cations, so they compare only between sites with like neighbours, and to about 0.03 electron. In our tests an imbalance of under 0.2 electron followed the gradient poorly.", "The remaining notes are on the crystal's structure and ground state.", "In r²SCAN, a gap as narrow as this crystal's is often half the real one, or less."]}, "run_times": {"this_property": ["r²SCAN single point with electric field gradients (12 atoms, 147 k-points): 35 s on 4 vCPUs (Intel Xeon).", "r²SCAN single point (12 atoms, 147 k-points): 49 s on 4 vCPUs (Intel Xeon).", "Together these used 5.6 vCPU-minutes."]}}